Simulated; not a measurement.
{"formula": "LaRh2Sb2", "space_group": "P4/nmm", "property": "relaxed structure and formation energy", "method": {"name": "r²SCAN", "program": "dft", "known_error": "On compounds other than oxides and halides in our tests, it missed measured formation enthalpies by 0.06 eV per atom and volumes by 1.6% on average. Its competing phases and elements may have used one too. Put on one zero, their energies agreed within 0.13 meV per atom in nine of ten, but about one magnetic run in fifty ended in another state."}, "notes": ["A learned potential took the relaxation's first steps, and DFT finished it. No distortion of lower symmetry was looked for, except any that an order of spins or orbitals brings, so the crystal may be unstable against one.", "The values with spin–orbit coupling rest on a further run, with no atom moved and the spins started along c. All the others leave it out.", "The hull is built from a list of measured and predicted phases of these elements, in the same method. Most of those were relaxed by a learned potential and then loosely by DFT, which in a few left the potential's cell as it was.", "In our tests the cohesive energies of 22 transition metals missed by 0.4 eV per atom on average, and a compound carries its elements' errors in proportion.", "The states at the Fermi level are averaged over about 0.1 eV.", "A label such as Rh1 counts that element's sites, in the structure's order.", "The formation energy is relative to double hcp La, fcc Rh and rhombohedral Sb.", "Our list of phases has no other structure of this formula, so none was compared.", "The magnetic orders were compared without spin–orbit coupling, which is strong on Rh, and can change which is lowest."], "caution": "Some of these results are doubtful; see the notes after them.", "values": {"formation_energy_eV_per_atom": -0.945, "energy_above_hull_meV_per_atom": 0, "cohesive_energy_eV_per_atom": 4.93, "band_gap_eV": 0.0, "states_at_fermi_level_per_eV_per_atom": 0.58, "unenhanced_sommerfeld_coefficient_mJ_per_K2_per_mol_of_atoms": 1.37, "density_g_per_cm3": 8.96, "volume_Å3_per_atom": 21.8, "magnetic_order": "antiferromagnetic", "kind_of_order_is_decided_in_this_method": false, "net_moment_μB_per_formula_unit": 0.0, "formation_energy_with_spin_orbit_eV_per_atom": -0.94, "band_gap_with_spin_orbit_eV": 0.0, "states_at_fermi_level_with_spin_orbit_per_eV_per_atom": 0.59, "dimensions_of_bonding": 3, "is_polar": false, "nearest_neighbours_Å": {"Rh–Sb": 2.6, "La–Rh": 3.45}, "neighbours": {"La": "8 Rh (4 at 3.45 and 4 at 3.51 Å) and 8 Sb (4 at 3.45 and 4 at 3.49 Å) [1 more Sb at 3.95 Å]", "Rh1": "4 Sb at 2.66 Å, 4 Rh at 3.23 Å and 4 La at 3.45 Å", "Rh2": "5 Sb (1 at 2.60 and 4 at 2.61 Å) and 4 La at 3.51 Å", "Sb1": "4 Rh at 2.61 Å, 4 Sb at 3.23 Å and 4 La at 3.49 Å", "Sb2": "5 Rh (1 at 2.60 and 4 at 2.66 Å) and 4 La at 3.45 Å [1 more La at 3.95 Å]"}, "lowest_mixture_of_other_formulas": [{"formula": "La2Rh3Sb4", "space_group": "Pnma", "share_of_atoms": 0.6, "formation_energy_eV_per_atom": -0.991, "structure_is_by_analogy": true}, {"formula": "LaRh3Sb2", "space_group": "C2/m", "share_of_atoms": 0.4, "formation_energy_eV_per_atom": -0.821, "structure_is_from": "Alexandria"}], "energy_above_that_mixture_meV_per_atom": -22}, "structure": {"origin_choice": 2, "cell": {"a": 4.568, "c": 10.447}, "sites": [["La", "2c", 0.25, 0.25, 0.2473], ["Rh", "2a", 0.75, 0.25, 0], ["Rh", "2c", 0.25, 0.25, 0.6207], ["Sb", "2b", 0.75, 0.25, 0.5], ["Sb", "2c", 0.25, 0.25, 0.8692]], "relaxed_in": "r²SCAN", "before_relaxation": {"source": "a calculated one, made by putting other elements into a structure from the Materials Project or the Crystallography Open Database and relaxing it with the learned potential PET-OMat", "space_group": "P4/nmm", "origin_choice": 2, "cell": {"a": 4.556, "c": 10.619}, "sites": [["La", "2c", 0.25, 0.25, 0.2475], ["Rh", "2a", 0.75, 0.25, 0], ["Rh", "2c", 0.25, 0.25, 0.6234], ["Sb", "2b", 0.75, 0.25, 0.5], ["Sb", "2c", 0.25, 0.25, 0.8673]]}}, "notes_on_the_results": {"notes": ["The relaxed crystal is itself among the listed phases, one built by analogy with a form of LaRh₂As₂.", "The magnetic order is undecided, since the lowest states are too close to rank with confidence. DFT often gives a metal weak moments that the real one lacks, so this one's may not be real."]}, "run_times": {"relaxation_and_ground_state": ["The learned potential PET-MAD, first guess at the structure, which DFT may not use (10 atoms): 9 s on 4 vCPUs (Intel Xeon).", "r²SCAN single point, 11 runs: from 6 s (10 atoms, 196 k-points, light settings) to 1.7 min (20 atoms, 108 k-points, spin-polarised, light settings) on 4 vCPUs, summing to 5.2 min.", "r²SCAN single point (20 atoms, 100 k-points, spin-polarised, light settings): 15 s on 16 vCPUs (AMD EPYC).", "r²SCAN relaxation, 3 runs (10 atoms, spin-polarised): from 38 s (384 k-points, 4 steps) to 95 s (192 k-points, 6 steps) on 4 vCPUs, summing to 3.5 min.", "r²SCAN relaxation (20 atoms, 256 k-points, spin-polarised, 4 steps): 4 s on one H100 GPU.", "r²SCAN single point, 2 runs (spin-polarised, light settings): 43 s (10 atoms, 196 k-points) and 3.5 min (20 atoms, 98 k-points) on 4 vCPUs (AMD EPYC).", "r²SCAN single point, 2 runs (20 atoms, spin-polarised, light settings): 10 s (108 k-points) and 12 s (128 k-points) on one H100 GPU.", "r²SCAN single point (40 atoms, 64 k-points, spin-polarised, light settings): 98 s on 16 vCPUs (AMD EPYC).", "r²SCAN single point with band energies (20 atoms, 256 k-points, bands at 75 k-points, spin-polarised): 4 s on one H100 GPU.", "r²SCAN single point with density of states (20 atoms, 50 k-points, 400-point k-mesh for the density of states, spin-polarised): 51 s on 4 vCPUs (Intel Xeon 6975P-C).", "r²SCAN+SOC single point with density of states (20 atoms, 50 k-points, 400-point k-mesh for the density of states): 7.3 min on 16 vCPUs (AMD EPYC).", "Together these used 3.4 vCPU-hours and 30 s of an H100."]}}